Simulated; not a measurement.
{"formula": "Fe3Al2Si3O12", "space_group": "Ia-3d", "property": "the elastic constants, and the bulk, shear and Young's moduli", "method": {"name": "small strains, starting from the crystal as relaxed in RPBE", "program": "our DFT code", "run_in": "RPBE", "as_run": ["Our DFT code strained the relaxed crystal, in RPBE."], "in_general": "The cell is strained slightly along each independent direction, its atoms are relaxed, and the elastic constants are read from the stresses, in the ground state's own method and magnetic order. The moduli are Hill's means for a dense polycrystal at 0 K. They say how a perfect crystal gives at first, and nothing of when it yields or breaks. Our DFT code, VASP or ABINIT gives the forces and stresses, and our own scripts fit the constants to them. Outside our DFT code they also relax the atoms, and they correct VASP's stress for its cutoff."}, "notes": ["Our DFT code strained the relaxed crystal, in RPBE."], "caution": "Some of these results are doubtful; see the notes after them.", "structure": {"cell": {"a": 11.755}, "sites": [["Fe", "24c", 0.125, 0, 0.25], ["Al", "16a", 0, 0, 0], ["Si", "24d", 0.375, 0, 0.25], ["O", "96h", 0.0337, 0.047, 0.653]], "relaxed_in": "RPBE", "starting_structure": "a measured one from the Crystallography Open Database"}, "values": {"bulk_modulus_in_GPa": null, "shear_modulus_in_GPa": null, "Young's_modulus_in_GPa": null}, "notes_on_the_results": {"notes": ["Stiffness: no reliable result. A strained cell lies 0.2 meV per atom lower than it would if its stress were linear in the strain, so the stresses give no reliable elastic constants. That can happen where a strain lets an open shell's orbitals or spins settle into another state, or where the crystal is near an instability.", "A linear fit to the stresses all the same gives, in GPa, C₁₁ = 243, C₁₂ = 87.4, C₄₄ = 68.9 (atoms relaxed under strains of about 1%, averaged over magnetic domains). Hill's mean of those gives a bulk modulus of 139 GPa and a shear modulus of 72.2 GPa. These numbers may be far off, and don't count as results."], "on_the_method": {"caveats": ["Its ground state is ferrimagnetic by opposed spins, unequal in size or number, on sites that are all alike in the starting structure."]}}, "run_times": {"this_calculation": ["Our DFT code, RPBE relaxation in a fixed cell for the elastic constants, 7 runs (80 atoms, 5×5×5 k-mesh, spin-polarised): from 25 min (8 steps) to 3.1 h (12 steps) on 16 vCPUs, summing to 14 h.", "Our DFT code, RPBE single point for the elastic constants (80 atoms, 5×5×5 k-mesh, spin-polarised): 11 min on 16 vCPUs (AMD EPYC).", "Together these used 228 vCPU-hours."]}}